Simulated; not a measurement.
{"formula": "CrF5", "space_group": "Pbcm", "property": "surface energy and band edges", "of": {"face": "(1 0 0)", "termination": "F, with F at 0.95 Å and Cr at 1.62 Å beneath it as cut"}, "method": {"name": "r²SCAN+U+rVV10 (U = 1 eV on Cr) on a slab, with HSE06 for the band edges that are marked so", "program": "dft", "known_error": "Magnets with a gap are untested, and on ten faces of other crystals ionisation energies were on average 0.8 eV too low in r²SCAN and 0.4 eV off in HSE06, and up to 1.7 and 1.1 too low. No slab in those tests had a U."}, "notes": ["The slab was started in the crystal's magnetic order, and no other was tried at the face.", "Layers, chains or molecules can stay where the learned potential left them, with forces under the limit, so the outer atoms' moves are unsure.", "The moments are sizes, for each element's outermost atoms, however deep those lie. Each is within a sphere whose radius is about 0.4 of its atom's shortest bond, so a change in that bond at the face changes the value by that alone.", "The cut breaks no bond between nearest neighbours.", "In the slab's middle, the orbitals that have a U started from the crystal's own filling. Near its faces they went on from a thinner slab's, which had started from that too. The free atoms were slightly shaken. The outer ions' other fillings weren't searched, and one may lie lower.", "The slab is bare and stoichiometric. A learned potential (PET-OMat) chose its cut and starting positions, from which r²SCAN+U+rVV10 relaxed it, with its middle held. A reconstruction may have been missed.", "The remaining notes are on the crystal's structure and ground state.", "In our tests on five chlorides and bromides, the gap in r²SCAN with a U was up to 1.5 eV too narrow. We have tested no fluoride, whose gap may be several eV too narrow.", "r²SCAN+U+rVV10 can choose the wrong magnetic order, or give one to a crystal that really has none."], "caution": "Some of these results are doubtful; see the notes after them.", "structure": {"cell": {"a": 7.477, "b": 7.506, "c": 5.501}, "sites": [["Cr", "4d", 0.2409, 0.0885, 0.25], ["F", "4c", 0.1511, 0.25, 0], ["F", "4d", 0.0245, 0.0216, 0.25], ["F", "4d", 0.4194, 0.2278, 0.25], ["F", "8e", 0.3141, 0.5507, 0.5254]], "relaxed_in": "r²SCAN+U+rVV10 (U = 1 eV on Cr)", "starting_structure": "a calculated one from the Materials Project", "slab": {"atoms": 72, "thickness_A": 22.4, "surface_cell": {"a": 5.5, "b": 7.51, "gamma": 90.0}}}, "values": {"surface_energy_J_per_m2": 0.11, "ionisation_energy_eV": 9.29, "electron_affinity_eV": 8.21, "ionisation_energy_hse06_eV": 10.97, "electron_affinity_hse06_eV": 7.86, "gap_at_face_eV": 1.08, "tensile_surface_stress_averaged_over_directions_N_per_m": 0.1, "outer_atoms_move_out_from_slab_middle_A": {"F": 0.0}, "moment_within_spheres_of_topmost_atoms_μB": {"Cr": 0.83}, "their_moment_within_spheres_in_the_crystal_μB": {"Cr": 0.84}}, "ground_state": {"method": "r²SCAN+U+rVV10", "program": "dft", "energy_above_hull_meV_per_atom": 0, "magnetic_order": "antiferromagnetic"}, "notes_on_the_results": {"notes": ["In HSE06 the crystal and the slab may have their open shells in different states, so its band edges are less sure.", "Another cut of this face gives 0.12 J/m²."]}, "run_times": {"this_property": ["The learned potential PET-OMat, first guess at the structure, which DFT may not use (24 atoms): 10 s on 4 vCPUs (AMD EPYC).", "The learned potential PET-OMat, screening and relaxations of candidate slabs, 4 runs (at most 96 atoms): from 1.8 min (1 face) to 13 min (12 faces) on 16 vCPUs, summing to 21 min.", "r²SCAN+U+rVV10 relaxation in a fixed cell, 15 runs (spin-polarised): from 45 s (24 atoms, 48 k-points, 6 steps) to 4.9 min (72 atoms, 12 k-points, cell with vacuum, 8 steps) on 16 vCPUs (AMD EPYC), summing to 36 min.", "r²SCAN+U+rVV10 single point, 21 runs (spin-polarised): from 12 s (24 atoms, 40 k-points) to 2.4 min (72 atoms, 24 k-points, cell with vacuum) on 16 vCPUs (AMD EPYC), summing to 20 min.", "r²SCAN+U+rVV10 single point with band energies, 6 runs (spin-polarised): from 16 s (24 atoms, 36 k-points, bands at 1 k-point) to 5.5 min (72 atoms, 24 k-points, bands at 29 k-points, cell with vacuum) on 16 vCPUs (AMD EPYC), summing to 17 min.", "HSE06 single point with band energies (24 atoms, 36 k-points, bands at 2 k-points, spin-polarised): 2.0 min on 16 vCPUs (AMD EPYC).", "HSE06 single point, 5 runs (48 atoms, spin-polarised, cell with vacuum): from 50 min (6 k-points) to 3.3 h (9 k-points) on 16 vCPUs (AMD EPYC), summing to 7.0 h.", "Together these used 138 vCPU-hours.", "These runs were for 6 cuts of its faces together."]}}